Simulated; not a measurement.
{"formula": "Li4RhIn", "space_group": "P2_1/m", "property": "relaxed structure and formation energy", "method": {"name": "r²SCAN", "program": "dft", "known_error": "On alloys and other crystals with few anions or none in our tests, it missed measured formation enthalpies by 0.05 eV per atom and volumes by 1.5% on average. Its competing phases and elements may have used any of our builds. Put on one zero, their energies agreed within 0.13 meV per atom in nine of ten, but about one magnetic run in fifty ended in another state."}, "notes": ["A learned potential took the relaxation's first steps, and DFT finished it. No distortion of lower symmetry was looked for, except any that an order of spins or orbitals brings, so the crystal may be unstable against one.", "The hull is built from a list of measured and predicted phases of these elements, in the same method. Most of those were relaxed by a learned potential and then loosely by DFT, which in a few left the potential's cell as it was.", "In our tests the cohesive energies of 22 transition metals missed by 0.4 eV per atom on average, and a compound carries its elements' errors in proportion.", "The states at the Fermi level are averaged over about 0.1 eV.", "A label such as Li1 counts that element's sites, in the structure's order.", "The formation energy is relative to bcc Li, fcc Rh and tetragonal In."], "caution": "Some of these results are doubtful; see the notes after them.", "structure": {"cell": {"a": 5.379, "b": 4.439, "c": 8.199, "beta": 108.88}, "sites": [["Li", "2e", 0.0989, 0.25, 0.0674], ["Li", "2e", 0.1674, 0.25, 0.4025], ["Li", "2e", 0.6263, 0.25, 0.0956], ["Li", "2e", 0.7313, 0.25, 0.4242], ["Rh", "2e", 0.1062, 0.25, 0.7445], ["In", "2e", 0.6027, 0.25, 0.7411]], "relaxed_in": "r²SCAN", "before_relaxation": {"source": "a calculated one from the Alexandria database", "space_group": "P2_1/m", "cell": {"a": 5.452, "b": 4.421, "c": 8.126, "beta": 108.99}, "sites": [["Li", "2e", 0.0332, 0.25, 0.0836], ["Li", "2e", 0.1834, 0.25, 0.4164], ["Li", "2e", 0.5543, 0.25, 0.0843], ["Li", "2e", 0.7407, 0.25, 0.4157], ["Rh", "2e", 0.1247, 0.25, 0.7531], ["In", "2e", 0.6196, 0.25, 0.7417]]}}, "values": {"formation_energy_eV_per_atom": -0.255, "energy_above_hull_meV_per_atom": 29, "cohesive_energy_eV_per_atom": 2.61, "band_gap_eV": 0.0, "states_at_fermi_level_per_eV_per_atom": 0.39, "unenhanced_sommerfeld_coefficient_mJ_per_K2_per_mol_of_atoms": 0.92, "density_g_per_cm3": 4.4, "volume_Å3_per_atom": 15.44, "magnetic_order": "none", "dimensions_of_bonding": 3, "is_polar": false, "nearest_neighbours_Å": {"Li–Li": 2.41, "Li–Rh": 2.66, "Rh–In": 2.68}, "neighbours": {"Li1": "5 Li at 2.55 to 2.77 Å, 3 Rh (1 at 2.66 and 2 at 3.10 Å) and 3 In (2 at 2.89 and 1 at 3.11 Å)", "Li2": "5 Li (4 at 2.41 to 2.65 and 1 at 2.98 Å), 3 Rh (2 at 2.72 and 1 at 2.93 Å) and 3 In (2 at 2.96 and 1 at 3.00 Å)", "Li3": "5 Li at 2.57 to 2.80 Å, 2 Rh at 2.74 Å and 3 In (1 at 2.87 and 2 at 3.05 Å)", "Li4": "5 Li (4 at 2.41 to 2.60 and 1 at 2.98 Å), 3 Rh (1 at 2.74 and 2 at 2.90 Å) and 3 In at 2.90 Å", "Rh": "11 Li at 2.66 to 3.10 Å and 2 In at 2.68 and 2.70 Å", "In": "2 Rh at 2.68 and 2.70 Å and 12 Li at 2.87 to 3.11 Å"}, "lowest_mixture_of_other_formulas": [{"formula": "Li13In3", "space_group": "Fd-3m", "share_of_atoms": 0.464, "formation_energy_eV_per_atom": -0.245, "structure_is_from": "the Materials Project"}, {"formula": "Li2RhIn", "space_group": "F-43m", "share_of_atoms": 0.319, "formation_energy_eV_per_atom": -0.406, "structure_is_from": "the Materials Project"}, {"formula": "Li3Rh2", "space_group": "P4_132", "share_of_atoms": 0.217, "formation_energy_eV_per_atom": -0.186, "structure_is_from": "our own calculations"}], "energy_above_that_mixture_meV_per_atom": 29}, "notes_on_the_results": {"notes": ["The crystal's relaxation moved far from the starting structure.", "No other structure of this formula was found to lie lower.", "No lower state came from starting with parallel or opposed spins."]}, "run_times": {"relaxation_and_ground_state": ["The learned potential PET-MAD, first guess at the structure, which DFT may not use (12 atoms): 18 s on 4 vCPUs (AMD EPYC).", "r²SCAN single point, 12 runs: from 8 s (12 atoms, 200 k-points, light settings) to 2.3 min (24 atoms, 105 k-points, spin-polarised, light settings) on 4 vCPUs, summing to 6.7 min.", "r²SCAN single point (24 atoms, 96 k-points, spin-polarised, light settings): 9 s on 16 vCPUs (AMD EPYC).", "r²SCAN relaxation (12 atoms, 240 k-points, 10 steps): 69 s on 4 vCPUs (Intel Xeon 6975P-C).", "r²SCAN single point with band energies (12 atoms, 252 k-points, bands at 332 k-points): 10 s on 16 vCPUs (AMD EPYC).", "Together these used 37 vCPU-minutes."]}}